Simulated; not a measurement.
{"formula": "CaAu2Ga6", "space_group": "P4/mmm", "property": "electric field gradients and quadrupole couplings", "method": {"name": "r²SCAN", "program": "dft", "known_error": "These runs use's own PAW data, which differ from the ground state's."}, "notes": ["The gradients are for atoms at rest. Vzz is the tensor's principal value of largest size. A coupling is the size of eQVzz/h, for the isotope's tabulated quadrupole moment Q (Stone, IAEA, INDC(NDS)-0833, 2021). A site's number counts its element's sites in the structure's order.", "Spin–orbit coupling is left out, which can move the gradients at and beside Au. In our tests it moved some heavy elements' by next to nothing, and Bi's in Bi₂Se₃ by over half."], "caution": "Some of these results are doubtful; see the notes after them.", "structure": {"cell": {"a": 4.071, "c": 10.384}, "sites": [["Ca", "1a", 0, 0, 0], ["Au", "2h", 0.5, 0.5, 0.1306], ["Ga", "1b", 0, 0, 0.5], ["Ga", "1d", 0.5, 0.5, 0.5], ["Ga", "4i", 0, 0.5, 0.2973]], "relaxed_in": "r²SCAN", "starting_structure": "a calculated one from the Alexandria database"}, "values": {"sites": {"Ca": {"Vzz_1e21_V_per_m2": 2.41, "asymmetry": 0.0, "isotope": "43Ca", "quadrupole_coupling_size_MHz": 2.38, "highest_NQR_line_MHz": 0.509}, "Au": {"Vzz_1e21_V_per_m2": -24.1, "asymmetry": 0.0, "Vzz_axis": "along c (towards a neighbouring Au)", "isotope": "197Au", "quadrupole_coupling_size_MHz": 319, "highest_NQR_line_MHz": 160}, "Ga1": {"Vzz_1e21_V_per_m2": -1.81, "asymmetry": 0.0, "isotope": "69Ga", "quadrupole_coupling_size_MHz": 7.47, "highest_NQR_line_MHz": 3.73}, "Ga2": {"Vzz_1e21_V_per_m2": null}, "Ga3": {"Vzz_1e21_V_per_m2": 3.46, "asymmetry": 0.13, "isotope": "69Ga", "quadrupole_coupling_size_MHz": 14.3, "highest_NQR_line_MHz": 7.18}}}, "ground_state": {"method": "r²SCAN", "program": "dft", "energy_above_hull_meV_per_atom": 153, "magnetic_order": "none"}, "notes_on_the_results": {"notes": ["In 10²¹ V/m², Vzz comes out as +0.99 (asymmetry 0.00) at Ga2. That isn't given as a value, since it changes much with the k-points.", "By Löwdin's projections in the DFT code, Au's d orbitals hold 9.62 electrons, and dxy + dx²−y² − (dxz + dyz)/2 − dz² is +0.01, with z along the axis of Vzz. These counts move charge from anions to cations, so they compare only between sites with like neighbours, and to about 0.03 electron. A positive imbalance makes Vzz more positive, but uneven p orbitals, which aren't counted, often outweigh it.", "The gradient at Au is less sure than the known error says. Those of linear gold(I) were 11 to 38% too small, and those of square-planar gold(III) up to 1.9 mm/s off, most of all where the measured one is near zero.", "At Ca, Ga1 and Ga3, a coarser mesh of k-points may change the gradient by up to a quarter, or by 0.04 × 10²¹ V/m² where it is small."]}, "run_times": {"this_property": ["r²SCAN single point with electric field gradients (9 atoms, 2,250 k-points): 3.0 min on 4 vCPUs (Intel Xeon).", "r²SCAN single point with electric field gradients on a coarser k-mesh as a check (9 atoms, 1,024 k-points): 55 s on 4 vCPUs (Intel Xeon).", "r²SCAN single point (9 atoms, 486 k-points): 17 s on 4 vCPUs (AMD EPYC).", "Together these used 17 vCPU-minutes."]}}